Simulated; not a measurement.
{"title": "A matched pair for the selective deposition of Ru: Ru(acac)₃, with no inhibitor, on Mo(110) and on Si₃N₄", "precursor": "Ru(acac)₃ [tris(acetylacetonato)ruthenium]", "co-reactant": "H₂ [hydrogen]", "series": ["Selective deposition: Ru(acac)₃ [tris(acetylacetonato)ruthenium], with no inhibitor, on two surfaces. The first is each member in turn, and the second is amorphous Si₃N₄ with 4.3 NH₂ and 4.3 NH per nm²", "Selective deposition: each precursor, with no inhibitor, on two surfaces. The first is bare Mo(110), and the second is amorphous Si₃N₄ with 4.3 NH₂ and 4.3 NH per nm²"], "method": "Plane-wave PAW DFT, on periodic slabs. Learned potentials quenched any glass and proposed the poses and paths, and r²SCAN+rVV10 refined the lowest, so it gives the structures, bond lengths and charges. The other functionals' energies are single points on those structures, with hybrids only where the slab has a gap. A lower pose or path may exist, and only a few sorts of first reaction were searched.", "known_errors": "Such calculations failed our test of whether they predict a measured selectivity. A kinetic rule, which we fixed beforehand, turned their energies into a call of growth on one surface, on the other, or with no selectivity. It was right for 22 of 50 published cases (44%), where always saying “no selectivity” is right for 25. Of the 25 selective cases it got 6 and had 3 backwards, and it called 9 of the other 25 selective. Where all the functionals agreed it was right for 19 of 38. On 24 further cases it got 11, as does that same guess. This tests the slabs, the energies and that rule together, and says nothing of any one energy's accuracy. The simpler comparisons of rates that are given here weren't tested themselves, and neither they nor the methods' agreement should be read as a forecast of whether or where a film grows. Each surface is one small, ideal patch, which is taken to stay as it is. A rate is that of the most reactive site that was found, however scarce, so a face with few such sites can seem as reactive as one with many. Steps, grain boundaries, dirt, later reactions, the precursor's decomposition in the gas and the growth of nuclei are left out, so a ratio of first steps' rates isn't a film's selectivity. This method's transition states missed our check against measurements: r²SCAN+rVV10 put 18 of 19, mostly of small molecules on silicon and metals, lower against the gas than experiments do, and was off by 0.38 eV on average (76% of their mean size, or 3.7 decades in a rate at 250 °C), and rev-vdW-DF2 by 0.30 eV (59%). A second check judged r²SCAN+rVV10's mean errors by pass marks that we fixed beforehand. Its measurements are mostly of small molecules, and its desorptions mostly of weakly bound ones, near 200 K. The 55 free-energy barriers to desorption from metals were 22% off, mostly too high, which passes, but is no better than guessing one value for all (rev-vdW-DF2 was 30% off, mostly too low, and misses). Without Au and Ag r²SCAN+rVV10's error is 32%, which would miss. The 31 on bare oxides and graphite were 18% off, which passes (rev-vdW-DF2 was 29% off, and misses). The 20 prefactors of desorption were 1.5 decades off, mostly too high, which only just passes, but is no better than guessing one value for all. The 16 free-energy barriers to a first reaction on metals were 26% off, mostly too low, which misses (rev-vdW-DF2 was 26% off, mostly too low, and misses). The 14 free-energy barriers to a layer's decomposition on metals were 51% off, mostly too high, which misses, and is no better than guessing one value for all (rev-vdW-DF2 was 50% off, and misses). The worst was four times too high, in a perfect layer that left its fragments no free site, and 3 more layers gave no value. The 10 chances that a precursor reacts at a collision were 4.2 decades off, too high in 8, which misses, and is no better than guessing one value for all (rev-vdW-DF2 was 4.0 decades off, too high in 8, and misses). About half of those references are our estimates from the dose that saturates a face, whereas the calculation is for its best site. The 12 chances that H₂ or CH₄ reacts at a collision with a metal were 1.6 decades off, too high in 12, which passes (rev-vdW-DF2 was 1.0 decades off, too high in 10, and passes). The 43 full layers' densities were 27% off, which misses. On metals the outcome was right for 42 of 43 molecules that react on heating, and 18 of 27 that leave whole, which misses. Another 5 of its slowest cases hadn't ended. No rate was checked for a precursor of Mo, Ru or Hf, on a native oxide, or for any precursor on a layer. The Si₃N₄ slab isn't in its lowest form. The values here count from the slab as it was prepared, unless they say otherwise.", "definitions": "Energies are electronic ones, in eV, with no zero-point term. A binding energy, a top and a reaction energy count from the surface and the molecule apart, and are negative where they lie lower. A reaction's top is its highest saddle, or what stands in for one, and its products may lie higher still. Its barrier is that top above the whole molecule's bound state, as it's given. No barrier was searched between that state and the gas or a path's start, so the desorption barrier is taken as the binding's size. A reaction's values are those of the site where its path was followed, and its product may lie lower at another. A table of the fastest reaction's rates takes each method's own fastest at each temperature. A star marks what is bound to the surface, and ·H a molecule or ligand that has taken up a hydrogen.", "rates": {"about": "Rates are by transition-state theory, from each named method's energies on r²SCAN+rVV10's structures, with a value for each temperature. The spread is the range of the methods' logarithms. rev-vdW-DF2 and optB88-vdW are close kin, so their agreement shows little. Gases are ideal, with their translation, rigid rotation, symmetry number and spin. Calculated vibrations are r²SCAN+rVV10's harmonic ones, of the whole molecule and of the surface's light atoms that it engages. A small imaginary one counts as real, and any under 50 cm⁻¹ is raised to that. Estimated vibrations come from a rule of ours, which turns a gas's rigid motions into soft vibrations and is fitted to calculated ones, so their prefactors are only typical ones. On 919 calculated states, most of them outside that fit, it misses the free energy's thermal part by 12% on average (about 13-fold in a rate at 280 °C), and by far more with bulky ligands, so it's shifted to match a like calculated state where there is one. Every site is taken to cover 0.2 nm², to match the calculated one, to ignore its neighbours and to trap each molecule that strikes it while it's empty. Desorption follows from that by detailed balance. “At once” marks a constant over kT/h, about 10¹³ s⁻¹, where this theory fails and no spread is given. A reaction's rate is how fast an unreacted site is converted for good, if that were its only reaction. A product can fall back until its by-product leaves, or until a further step uses it up, which is assumed to take a second. Only the time that a site spends unreacted is counted, so a rate can exceed that step's. An H atom that splits off an arriving molecule on a metal is assumed not to return. The rate includes the wait for a molecule, so it can't exceed the collisions, and methods that all reach that limit may still differ on the barrier. Tunnelling, other conformers and a weakly bound molecule's free gliding are left out, so the spread isn't the whole error. These are single steps on an ideal face, and not rates of growth.", "celsius": [150, 250, 350], "pressures_Pa": {"precursor": 10, "co-reactant": 100}}, "surfaces": {"Mo(110)": {"is": "bare Mo(110)", "work_function_eV": {"r²SCAN+rVV10": 4.75}}, "Si₃N₄": {"is": "amorphous Si₃N₄ with 4.3 NH₂ and 4.3 NH per nm²", "note": "This is one patch of 1.2 nm² of one glass, whose sites differ from each other and from other patches'. Its top has tetrahedra that share an edge, which may be unusually reactive.", "slab's_band_edges_from_the_vacuum_eV": {"r²SCAN+rVV10": {"highest_filled": -4.53, "lowest_empty": -0.76}, "HSE06-D3(BJ)": {"highest_filled": -5.15, "lowest_empty": -0.75}}}}, "precursor_on_the_clean_surfaces": {"Si₃N₄": {"cell": "2.33 nm², 210 atoms before the gas, 1×1 k-points and 540 eV", "doubts": ["Some of these results are doubtful; see the notes after them."], "whole_molecule": {"held_by": "1 hydrogen bond between its O and the face's H", "shortest_distances_Å": {"its O to the face's H": 2.14}, "bader_charge_of_the_bound_molecule_e": -0.03, "binding_energy_eV": {"r²SCAN+rVV10": -1.18, "rev-vdW-DF2": -0.99, "optB88-vdW": -1.36, "HSE06-D3(BJ)": -1.31, "spread": "0.37 eV (31%)"}, "vibrations": "calculated", "desorption": {"log10_prefactor_per_second_at_250_C": 20.3, "log10_rate_constant_per_second": {"r²SCAN+rVV10": [7.5, 10.0, 11.6], "rev-vdW-DF2": [9.8, 11.8, "at once"], "optB88-vdW": [5.4, 8.3, 10.2], "HSE06-D3(BJ)": [5.9, 8.7, 10.5], "spread": [4.4, 3.5, null]}}}, "fastest_reaction_by_r²SCAN+rVV10_at_250_C": {"equation": "N–H* + Ru(acac)₃ → N–Ru(acac)₂* + Hacac", "sort": "exchange of its acac with the face's N–H", "lengths_at_its_top_Å": {"N–H, parting": 1.03, "H–O, forming": 1.74, "Ru–N, forming": 2.65}, "top_eV": {"r²SCAN+rVV10": 0.45, "rev-vdW-DF2": 0.61, "optB88-vdW": 0.15, "HSE06-D3(BJ)": 0.35, "spread": "0.46 eV (102%)"}, "reaction_energy_with_the_by_product_in_the_gas_eV": {"r²SCAN+rVV10": 0.85, "rev-vdW-DF2": 0.79, "optB88-vdW": 0.59, "HSE06-D3(BJ)": 0.57, "spread": "0.28 eV (33%)"}, "the_same_with_the_product_settled_to_a_lower_form_which_the_rates_do_not_use_eV": {"r²SCAN+rVV10": 0.0, "rev-vdW-DF2": -0.03, "optB88-vdW": -0.18, "HSE06-D3(BJ)": -0.25, "spread": "0.25 eV"}, "desorption_barrier_of_the_by_product_eV": {"r²SCAN+rVV10": 1.43, "rev-vdW-DF2": 1.29, "optB88-vdW": 1.54, "HSE06-D3(BJ)": 1.27, "spread": "0.27 eV (19%)"}, "vibrations": "calculated", "log10_prefactor_per_second_at_250_C": 12.7}, "notes_on_the_results": {"doubts": ["D3's coefficients for Ru switch near these structures, by a step of about 0.13 eV for each such atom, so HSE06-D3(BJ)'s values are less sure."]}}}, "co_reactant_on_the_clean_surface": {"Mo(110)": {"cell": "1.12 nm², 64 atoms before the gas, 3×3 k-points and 510 eV", "whole_molecule": {"held_by": "2 bonds between its H and the face's Mo", "shortest_distances_Å": {"its H to the face's Mo": 1.88}, "its_most_stretched_bond": "H–H, by 17%", "bader_charge_of_the_bound_molecule_e": -0.17, "binding_energy_eV": {"r²SCAN+rVV10": -0.5, "rev-vdW-DF2": -0.4, "optB88-vdW": -0.35, "spread": "0.15 eV (30%)"}, "vibrations": "calculated", "desorption": {"log10_prefactor_per_second_at_250_C": 14.5, "log10_rate_constant_per_second": {"r²SCAN+rVV10": [9.2, 10.2, 10.9], "rev-vdW-DF2": [10.3, 11.1, 11.7], "optB88-vdW": [10.9, 11.6, 12.1], "spread": [1.7, 1.4, 1.2]}}}, "fastest_reaction_by_r²SCAN+rVV10_at_250_C": {"equation": "H₂ → H* + H*", "sort": "scission of its H–H bond", "lengths_at_its_top_Å": {"H–H, parting": 1.06}, "bader_charge_of_the_gas's_atoms_at_its_end_e": -0.98, "barrier_eV": {"r²SCAN+rVV10": 0.05, "rev-vdW-DF2": 0.07, "optB88-vdW": 0.08, "spread": "0.03 eV"}, "top_eV": {"r²SCAN+rVV10": -0.45, "rev-vdW-DF2": -0.34, "optB88-vdW": -0.27, "spread": "0.18 eV (40%)"}, "reaction_energy_eV": {"r²SCAN+rVV10": -1.62, "rev-vdW-DF2": -1.41, "optB88-vdW": -1.33, "spread": "0.29 eV (18%)"}, "vibrations": "calculated"}, "log10_rate_of_the_fastest_reaction_per_site_per_second": {"r²SCAN+rVV10": [6.3, 6.2, 6.2], "rev-vdW-DF2": [6.3, 6.2, 6.1], "optB88-vdW": [6.2, 6.2, 6.1], "spread": [0.1, 0.0, 0.1]}}}, "co_reactant_on_what_the_precursor_leaves_at_250_C": {"Si₃N₄": {"the_fragment": "It's the product of N–H* + Ru(acac)₃ → N–Ru(acac)₂* + Hacac. The fragment is taken as given. By r²SCAN+rVV10 at 250 °C and 10 Pa it forms at 10^-8.9 s⁻¹ for each site. An atom that is called the face's may be the fragment's.", "cell": "2.33 nm², 238 atoms before the gas, 1×1 k-points and 540 eV", "doubts": ["Some of these results are doubtful; see the notes after them."], "whole_molecule": {"held_by": "no bond or hydrogen bond, going by distances", "shortest_distances_Å": {"its H to the face's C": 2.79}, "bader_charge_of_the_bound_molecule_e": 0.0, "binding_energy_eV": {"r²SCAN+rVV10": -0.1, "rev-vdW-DF2": -0.08, "optB88-vdW": -0.11, "HSE06-D3(BJ)": -0.1, "spread": "0.03 eV (30%)"}, "vibrations": "calculated", "desorption": {"log10_prefactor_per_second_at_250_C": 12.8, "log10_rate_constant_per_second": {"r²SCAN+rVV10": [12.7, 12.8, 12.8], "rev-vdW-DF2": [12.9, 12.9, 12.8], "optB88-vdW": [12.5, 12.6, 12.6], "HSE06-D3(BJ)": [12.6, 12.7, 12.7], "spread": [0.4, 0.3, 0.2]}}}, "fastest_reaction_by_r²SCAN+rVV10_at_250_C": {"equation": "Ru(acac)₂* + H₂ → RuH(acac)* + Hacac", "doubts": ["Its top is the highest structure on the lowest way through all that DFT's search calculated, and may be no true saddle.", "Some of these results are doubtful; see the notes after them."], "sort": "transfer of its hydrogen to the fragment's acac", "lengths_at_its_top_Å": {"H–H, parting": 1.02, "H–O, forming": 1.21, "Ru–H, forming": 1.73}, "barrier_eV": {"r²SCAN+rVV10": 1.21, "rev-vdW-DF2": 1.22, "optB88-vdW": 1.26, "HSE06-D3(BJ)": 1.19, "spread": "0.07 eV (6%)"}, "top_eV": {"r²SCAN+rVV10": 1.11, "rev-vdW-DF2": 1.13, "optB88-vdW": 1.15, "HSE06-D3(BJ)": 1.08, "spread": "0.07 eV (6%)"}, "reaction_energy_with_the_by_product_in_the_gas_eV": {"r²SCAN+rVV10": 1.41, "rev-vdW-DF2": 1.31, "optB88-vdW": 1.58, "HSE06-D3(BJ)": 1.04, "spread": "0.54 eV (38%)"}, "vibrations": "calculated", "log10_prefactor_per_second_at_250_C": 10.1, "notes_on_the_results": {"doubts": ["An approximate top stands in for its transition state, so its rate is rough."]}}, "log10_rate_of_the_fastest_reaction_per_site_per_second": {"r²SCAN+rVV10": [-10.3, -7.7, -6.0], "rev-vdW-DF2": [-10.6, -7.9, -6.1], "optB88-vdW": [-10.9, -8.1, -6.3], "HSE06-D3(BJ)": [-10.0, -7.4, -5.7], "spread": [0.9, 0.7, 0.6]}, "notes_on_the_results": {"doubts": ["D3's coefficients for Ru switch near these structures, by a step of about 0.12 eV for each such atom, so HSE06-D3(BJ)'s values are less sure."]}}}, "comparison": {"about": "These are calculated steps on ideal slabs, and no forecast of whether or where a film grows, even where the methods agree. A rule that we built on such steps called 22 of 50 published cases of selective deposition rightly (44%), where always saying “no selectivity” gets 25. What follows comes from the same states as the rates above. The precursor's uptake is how often an empty site gains it for at least a second. Where the bound molecule stays that long, every collision is assumed to count, less any that a calculated saddle before that state turns back. Otherwise it's the collisions times the chance of its likeliest reaction that leaves its central atom there. It has a range where a product can fall back or carry that atom off, or where the whole molecule, if it ignored its neighbours, would fill most sites but leaves within a second, as the further step that uses that state up takes a second or no time. Where r²SCAN+rVV10 has a by-product leave within that second, its calculated exit is the further step, and gives no range.", "log10_of_the_precursor's_uptake_on_Mo(110)_over_that_on_Si₃N₄": {"r²SCAN+rVV10": [14.2, 13.0, 12.1], "rev-vdW-DF2": [16.0, 14.4, 13.3], "optB88-vdW": [10.5, 10.0, 9.6], "spread": [5.5, 4.4, 3.7]}, "at_250_C": "By r²SCAN+rVV10, on Mo(110) the precursor binds by 6.7 eV and stays, and is assumed to be taken up at every collision, which is an upper limit, as any barrier on its way in is left out. On Mo(110) its bound state already has a bond far longer than in the gas, and so is partly reacted. On Si₃N₄ the precursor is taken up by reacting (N–H* + Ru(acac)₃ → N–Ru(acac)₂* + Hacac), at about 10^-9 s⁻¹. Its calculated uptake is at least tenfold faster on Mo(110) by all 3 methods."}, "run_times": {"about": "Measured hours of all the calculations that this pair draws on, most of which other records share. A card is a GPU.", "programs": ["dft", "dft", "PET-MAD-S 1.6.0", "dft-python", "simple-dftd3 1.7"], "r²SCAN+rVV10": {"core_hours": 3303.22}, "rev-vdW-DF2": {"core_hours": 98.11}, "optB88-vdW": {"core_hours": 102.06}, "HSE06-D3(BJ)": {"core_hours": 173.87, "card_hours": 0.01}, "ωB97M-V": {"core_hours": 55.15}, "searches, and other runs": {"core_hours": 700.54, "card_hours": 0.14}}}